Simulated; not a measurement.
{"formula": "YAl3N4", "space_group": "Cm", "property": "point defect", "of": {"defect": "interstitial Ni"}, "method": {"name": "r²SCAN supercell at one k-point, searched from several starting structures in PBEsol, corrected for its size, and set against HSE06's band edges, with the energies of the states that are stable or nearly so from a larger supercell of 144 atoms", "program": "VASP 6.6.1, with our DFT code for the band edges and the permittivity, and pydefect 0.10.1 for the correction", "known_error": "Twenty-nine levels of Ti to Cu, nearly all in tetrahedral semiconductors, were 0.2 eV from measured ones on average, but both in gaps of over 3.5 eV were 0.8 too high; formation energies were 0.5 eV off for Schottky and Frenkel pairs, nearly all in halides, and a like calculation of neutral oxygen vacancies was 0.8 eV off; those tests had no larger supercell."}, "notes": ["Charges from +4 to 0 were calculated, in a supercell of 72 atoms whose images lie 9.8 Å apart. There, at one mean-value k-point, away from Γ, VASP relaxed 60 defect structures with PBEsol, and then, with r²SCAN, the best at each charge that the defect held. A relaxation stops, often at its first step in the second functional, once it is predicted to gain under 4 meV more in the first or 8 meV in the second, and that gain is counted. One that runs out of steps may have up to 50 meV left. The size correction (after Kumagai and Oba) uses a static permittivity of 9.6 to 11.5 by axis.", "The remaining notes are on the crystal's structure and ground state.", "The gap in r²SCAN is typically 20 to 30% too narrow, by our tests."], "caution": "Some of these results are doubtful; see the notes after them.", "values": {"host_band_gap_eV": 3.71, "stable_charges": [3, 2, 1, 0], "further_charges_may_be_stable": true, "transition_levels": [{"charges": "+3/+2", "above_valence_band_eV": 0.39, "below_conduction_band_eV": 3.32}, {"charges": "+2/+1", "above_valence_band_eV": 1.25, "below_conduction_band_eV": 2.46}, {"charges": "+1/0", "above_valence_band_eV": 1.73, "below_conduction_band_eV": 1.98}], "formation_energy_with_fermi_level_at_valence_band_top_eV": {"+4": -1.22, "+3": -1.45, "+2": -1.06, "+1": 0.19, "0": 1.92}, "formation_energy_with_fermi_level_in_mid_gap_eV": 1.92, "growth_for_these_energies": {"favours_the_defect": "most", "chemical_potentials_from_elements_at_0_K_eV": {"Ni": 0.0}, "in_equilibrium_with": ["elemental Ni"]}, "unpaired_electrons": {"+3": 1, "+2": 2, "+1": 1, "0": 0}, "capture_of_a_carrier": {"charge_before": 1, "captures": "electron", "zero_phonon_line_eV": 1.98, "relaxation_energy_eV": 0.62, "mean_phonon_energy_meV": 72, "huang_rhys_factor": 8.6, "classical_barrier_to_nonradiative_capture_eV": 0.74, "emission_peak_if_radiative_eV": 1.36, "emission_width_at_300_K_eV": 0.53}}, "structure": {"cell": {"a": 11.845, "b": 3.27, "c": 5.734, "beta": 118.32}, "sites": [["Y", "2a", 0, 0, 0], ["Al", "2a", 0.236, 0, 0.8851], ["Al", "2a", 0.4981, 0, 0.4855], ["Al", "2a", 0.7509, 0, 0.4139], ["N", "2a", 0.0531, 0, 0.6809], ["N", "2a", 0.3038, 0, 0.2897], ["N", "2a", 0.5733, 0, 0.2668], ["N", "2a", 0.7878, 0, 0.784]], "relaxed_in": "r²SCAN", "starting_structure": "an ordered model of a disordered alloy, made by putting other elements into a structure from the Materials Project or the Crystallography Open Database and relaxing it with the learned potential PET-OMat"}, "ground_state": {"method": "r²SCAN", "program": "our DFT code", "energy_above_hull_meV_per_atom": 276, "magnetic_order": "none"}, "notes_on_the_results": {"notes": ["Aligned by the mean electrostatic potential, HSE06's valence-band top lies 0.68 eV below r²SCAN's, and its conduction-band bottom 0.03 eV above r²SCAN's, whose gap is 3.00 eV with the supercell's settings. Unless it is said below, a deep level stays put while those edges move, so its depth changes by that edge's shift.", "With r²SCAN, VASP also relaxed the states that are stable or nearly so in a larger supercell, of 144 atoms whose images lie 12.4 Å apart, and corrected them likewise. That changed their energies by −0.18 eV at +4, −0.12 eV at +3, −0.05 eV at +2, +0.05 eV at +1 and +0.13 eV at 0. The results include those changes, while the structures, the relaxation that follows a capture and any other state's energy are the first cell's. Counting from the valence-band top, the first cell alone gave (+3/+2) at 0.32 eV; (+2/+1) at 1.14 eV; (+1/0) at 1.65 eV. A still larger cell might move (+2/+1) and the formation energy by up to as much again, either way.", "At a charge of +2, with two unpaired electrons and 69% of the atoms' spin on one Ni, it has 5 N at 1.98 to 2.22 Å and 3 Al at 2.25 to 2.32 Å. At a charge of +1, with one unpaired electron and 81% of the atoms' spin on one Ni, it has 2 N at 1.81 to 1.88 Å, and one Al atom has moved 1.2 Å away from it. At a charge of +3, with one unpaired electron and 67% of the atoms' spin on one Ni, it has 5 N at 1.92 to 2.07 Å and 3 Al at 2.24 to 2.34 Å. At a charge of 0, it has 2 N at 1.84 to 1.97 Å and 1 Al at 2.23 Å, and one Al atom has moved 1.1 Å away from it.", "At a charge of +1 the defect can capture an electron from the conduction-band bottom, which frees 1.98 eV. The atoms then move, by 1.6 amu^½ Å in mass-weighted distance, and give 0.62 eV to phonons, so the emission peaks at 1.36 eV. Of that relaxation, 0.21 eV is the correction for the cell's size, mostly for the ions' polarisation beyond it. The motion and its forces are only those within the cell. By the forces that set off that motion, the phonons' mean energy is 72 meV, and so the Huang–Rhys factor is 8.6. That makes the band 0.50 eV wide at half its height in the cold, and 0.53 eV at 300 K. The two states' parabolas cross 0.74 eV up, which is the classical barrier to capture without light. Any error in HSE06's gap passes into these energies. Stiff modes rule the phonons' mean energy, so the Huang–Rhys factor is a lower bound. This isn't the light of a transition within Ni's own d or f shells, which wasn't calculated. In our tests in GaN, this method's emission peaks were 0.15 to 0.9 eV too low.", "Where Ni has a partly filled d or f shell, its levels are less sure, since r²SCAN misplaces such a shell. No run was made at a negative charge, since the search stops where PBEsol shows no level of the defect's own for more electrons, so such a state isn't ruled out.", "With the Fermi level less than 0.53 eV above the valence-band top its energy is below zero, so it would form until it had pushed the Fermi level back.", "At a charge of +4, where it isn't stable, the last carriers may be the band's own, which only so small a cell holds near the defect. The size correction reaches 3.8 eV in the first supercell, so the energy at a charge of +4 and +3 is less sure. The level (+3/+2) lies inside r²SCAN's own valence band, and would leave the gap if it moved with that edge to HSE06's. Only its likeliest places were calculated, so a lower one may have been missed. Only the nearest neighbours are listed, so longer bonds may be left out. HSE06 often makes so wide a gap too narrow, by a few tenths of an eV or, in the widest, by over 2 eV, so levels may lie further from one edge or both than is given, and one just inside the true gap may be missed. The edges' error also passes into the formation energies of charged states, and of those with a shallow or localised carrier.", "The functionals r²SCAN, HSE06 and DD-RSH-CAM agree that this defect can turn positive (a donor level), but not on its charges: in r²SCAN it is stable at a charge of +3, +2, +1 and 0; in HSE06 and DD-RSH-CAM at +2, +1 and 0. A level counts here however deep it is, and needn't dope the crystal. Further charges may be stable in each. Of the levels that can be compared, (+1/0) differs most: r²SCAN, HSE06 and DD-RSH-CAM put it 47%, 53% and 83% of the way up their gaps, and differ by 36% of the gap. These results aren't independent: each hybrid starts from r²SCAN's structures and spins and tries no other charge, and r²SCAN takes HSE06's band edges."]}, "run_times": {"this_property": ["Our DFT code, r²SCAN single point (8 atoms, 96 k-points): 4 s on 4 vCPUs (AMD EPYC).", "Our DFT code, HSE06 single point with band energies (8 atoms, 108 k-points, bands at 3 k-points): 39 s on 16 vCPUs (AMD EPYC).", "Our DFT code, r²SCAN single point with band energies (8 atoms, 225 k-points, bands at 4 k-points): 8 s on 4 vCPUs (AMD EPYC).", "Our DFT code, r²SCAN DFPT Γ-point phonons, permittivity and Born charges with their ground state (8 atoms, 96 k-points, further k-points of its own for the field's response): 10 s on 16 vCPUs (AMD EPYC).", "pydefect, finite-size charge corrections, 54 runs: 2 to 3 s each on 4 vCPUs (AMD EPYC), summing to 2.2 min.", "Its runs, timed or not, include those on the perfect crystal, and any on an element, but not those behind its hull of competing phases."]}}